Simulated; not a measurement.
{"formula": "SrMgBi2", "space_group": "I4/mmm", "property": "Bader charges", "method": {"name": "r²SCAN+rVV10, with Bader's analysis of the density", "program": "our DFT code", "known_error": "In our tests on over 100 crystals, our DFT code's and VASP's mean charges of an element differed by 0.01 e in the median, and by about 0.3 e at most, in perchlorates, where our DFT code's match a calculation with all the electrons."}, "notes": ["Sites are numbered by element in the order of the structure's list, and are given only where an element's atoms differ by 0.05 e or more.", "A Bader charge is not an oxidation state: in a salt it's usually smaller, and in an alloy it also counts how the atoms share the space.", "Our own script averages the atoms' charges, and gives any maximum of the density on a bond between two like atoms of a non-metal or metalloid to those atoms.", "Electrons between the atoms, as in an electride, count as an atom's unless the density has a maximum there.", "The values leave out spin–orbit coupling."], "structure": {"cell": {"a": 4.596, "c": 23.879}, "sites": [["Sr", "4e", 0, 0, 0.111], ["Mg", "4d", 0, 0.5, 0.25], ["Bi", "4c", 0, 0.5, 0], ["Bi", "4e", 0, 0, 0.3282]], "relaxed_in": "r²SCAN+rVV10", "starting_structure": "a calculated one, made by putting other elements into a structure from the Materials Project or the Crystallography Open Database and relaxing it with the learned potential PET-OMat"}, "values": {"mean_charges_e": {"Sr": 1.39, "Mg": 1.5, "Bi": -1.45}, "charges_of_unlike_sites_e": {"Bi1": -0.65, "Bi2": -2.24}, "mean_basin_volumes_Å3": {"Sr": 21.5, "Mg": 7.9, "Bi": 48.4}}, "ground_state": {"method": "r²SCAN+rVV10", "program": "our DFT code", "energy_above_hull_meV_per_atom": 12, "magnetic_order": "none"}, "run_times": {"this_property": ["Our DFT code, r²SCAN+rVV10 single point with Bader charges (8 atoms, 512 k-points): 35 s on 4 vCPUs (AMD EPYC)."]}}